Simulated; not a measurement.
{"formula": "NaY2RuO6", "space_group": "P2_1/c", "property": "orbital make-up of the electronic states", "method": {"name": "r²SCAN, with Löwdin's projections of the states", "program": "our DFT code", "known_error": "In our tests on 61 crystals, our DFT code and VASP agreed within 0.05 eV on a centre and 1 point on a share nine times in ten, but another choice of orbitals often changes a share by 10 to 60% of itself, and typically moves a centre by 0.1 eV, or by 0.3 for an early metal's d and 0.7 for a metal's p."}, "notes": ["Our DFT code projects the states on free atoms' orbitals, made orthogonal by Löwdin's method, and our own script averages over energy, so counts and shares are approximate.", "A shell's centre is the mean energy of the middle 80% of its filled states, over all its element's atoms, and its marks are the means around their 10% and 90% points. Its count includes its share of the bonds, so a formally empty shell has one too.", "What a shell has below the lowest energy that is counted, as in the 2s bands of N, O and F, is left out, so its count can be short.", "Energies are from the valence-band top, and states are counted down to −12 eV. A shell may have gaps between its marks, so its centre is a mean and needn't be a level. Weight in a distant band can pull a mark far out, and the centre too.", "The shares of the highest filled and the lowest empty state are means over any states that are degenerate with them. Those within 0.3 eV can differ, since a flatter band nearby can outweigh that state.", "The rest of the states lies in shells that aren't named, such as most elements' outer s, or in no orbital, as between the atoms. Most metals' empty p shells aren't projected on, so their neighbours' counts and shares take in part of that weight.", "The d shell of Y is wide enough to take in part of the neighbours' states, so its weight in the filled states can be too high.", "The remaining notes are on the crystal's structure and ground state.", "r²SCAN can choose the wrong magnetic order, or give one to a crystal that really has none."], "caution": "The crystal's structure or ground state is in some doubt; see the notes after the results.", "values": {"filled_shells": {"Y 4d": {"electrons_per_atom": 1.1, "centre_eV": -3.11, "lower_mark_eV": -5.2, "upper_mark_eV": -1.2}, "Ru 4d": {"electrons_per_atom": 5.5, "centre_eV": -4.15, "lower_mark_eV": -5.7, "upper_mark_eV": -0.2}, "O 2p": {"electrons_per_atom": 4.9, "centre_eV": -2.58, "lower_mark_eV": -5.0, "upper_mark_eV": -0.9}}, "shares_within_0.3_eV_of_the_valence_band_top_percent": {"O 2p": 56, "Ru 4d": 38, "Y 4d": 3, "the rest": 3}, "shares_within_0.3_eV_of_the_conduction_band_bottom_percent": {"Ru 4d": 63, "O 2p": 30, "Y 4d": 4, "the rest": 3}, "shares_of_the_highest_filled_state_percent": {"O 2p": 58, "Ru 4d": 37, "Y 4d": 3, "the rest": 2}, "shares_of_the_lowest_empty_state_percent": {"Ru 4d": 67, "O 2p": 26, "Y 4d": 4, "the rest": 4}}, "structure": {"cell": {"a": 5.364, "b": 5.777, "c": 9.367, "beta": 123.29}, "sites": [["Na", "2a", 0, 0, 0], ["Y", "4e", 0.217, 0.0729, 0.7419], ["Ru", "2d", 0.5, 0, 0.5], ["O", "4e", 0.1484, 0.1726, 0.4452], ["O", "4e", 0.2543, 0.718, 0.4161], ["O", "4e", 0.4105, 0.0681, 0.2719]], "relaxed_in": "r²SCAN", "starting_structure": "a calculated one from the Open Quantum Materials Database"}, "ground_state": {"method": "r²SCAN", "program": "our DFT code", "energy_above_hull_meV_per_atom": 12, "magnetic_order": "antiferromagnetic"}, "notes_on_the_results": {"notes": ["The remaining notes are on the crystal's structure and ground state.", "Without a U, the gap in r²SCAN of a compound with moments on an open d shell can be several times too narrow.", "The ground state leaves out spin–orbit coupling, which is strong on Ru, and can change or remove the moments, and with them the order and any gap."]}, "run_times": {"this_property": ["Our DFT code, r²SCAN single point with density of states (20 atoms, 100 k-points, 770-point k-mesh for the density of states, spin-polarised): 92 s on 16 vCPUs (AMD EPYC)."]}}